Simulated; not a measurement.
{"formula": "SrPt3Rh4O12", "space_group": "Im-3", "property": "magnetic ground state among collinear orders", "method": {"name": "r²SCAN", "program": "dft", "known_error": "On oxides and halides that come out as metals without a U in our tests, it told rightly whether a magnet has a net moment or is an antiferromagnet in 25 of 44, and gave moments to 32 of 38 that have no magnetic order. Its competing phases and elements may have used any of our builds. Put on one zero, their energies agreed within 0.13 meV per atom in nine of ten, but about one magnetic run in fifty ended in another state."}, "notes": ["The moments are spins alone, and a site's is that within a sphere whose radius is about 0.4 of its atom's shortest bond.", "The values with spin–orbit coupling rest on a further run, with no atom moved and the spins started along c. All the others leave it out.", "The polarisation is averaged over about 0.1 eV.", "Without a U, r²SCAN can turn an insulating oxide or halide with moments into a metal.", "r²SCAN can give a metal moments that are too large, or that the real one lacks, and can choose the wrong order."], "caution": "Some of these results are doubtful; see the notes after them.", "structure": {"cell": {"a": 7.598}, "sites": [["Sr", "2a", 0, 0, 0], ["Pt", "6b", 0, 0.5, 0.5], ["Rh", "8c", 0.25, 0.25, 0.25], ["O", "24g", 0, 0.1736, 0.3096]], "relaxed_in": "r²SCAN", "starting_structure": "a calculated one from the Alexandria database"}, "values": {"magnetic_order": "ferromagnetic", "kind_of_order_is_decided_in_this_method": true, "net_moment_μB_per_formula_unit": 1.7, "magnetisation_T": 0.09, "site_moments_μB": {"Pt": 0.2, "Rh": 0.03, "O": 0.06}, "spin_polarisation_at_fermi_level_percent": 8, "with_spin_orbit": {"sizes_of_spin_moments_μB": {"Pt": 0.18}, "net_spin_moment_μB_per_formula_unit": 1.54}, "without_it_on_the_same_k_points": {"sizes_of_spin_moments_μB": {"Pt": 0.2}, "net_spin_moment_μB_per_formula_unit": 1.69}, "list_of_orders": [{"order": "parallel spins", "energy_meV_per_magnetic_atom": 0}, {"order": "parallel spins on Pt with the smaller Pt opposed (0.2 μB on only 1/3 of the Pt)", "energy_meV_per_magnetic_atom": 9.7}, {"order": "spins opposed in all of the Pt–Pt pairs at 3.80 Å and half at 5.37 Å (0.2 μB on only 2/3 of the Pt)", "energy_meV_per_magnetic_atom": 11.0}, {"order": "spins opposed in 1/3 of the Pt–Pt pairs at 3.80 Å and 2/3 at 5.37 Å (0.2 μB on only 2/3 of the Pt)", "energy_meV_per_magnetic_atom": 11.7}]}, "ground_state": {"method": "r²SCAN", "program": "dft", "energy_above_hull_meV_per_atom": 41}, "notes_on_the_results": {"notes": ["By their coarse meshes of k-points, the list's energies can be several meV off.", "This is the lowest state found from ten collinear starts. The list's distances and energies, per Pt, are from rougher runs with fewer k-points, on the structure relaxed from parallel spins. The list leaves out the state without moments, which lies at +19.5."]}}